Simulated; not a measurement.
{"series": "Core levels after adsorption of CO on hydroxylated HfO₂", "what_changes": "its form and face", "about": "These values are gathered from the members' own records, and the series may have further members that aren't given here. A pair of members is compared in the methods that have both. The methods disagree on it if two put it in opposite orders, each by more than any stated margin, and it's otherwise too close to tell if one is within that margin. Signs are counted likewise. A percentage is null where the mean size is within the margin. Agreement between methods doesn't show that they're right.", "quantities": [{"quantity": "O 1s binding energy from the clean face's vacuum level, in eV", "methods_and_checks": ["Plane-wave PAW DFT in VASP 6.6.1, as the difference of total energies with and without a core hole, corrected on a surface for the hole's periodic images. Each functional takes the same structure, which r²SCAN+rVV10 in our DFT code relaxed, mostly from a learned potential's proposal. Each element's binding energies are tied to one measured line, so the functionals' agreement on their size shows little, and it's their changes between members that test them. The runs have a frozen core, and on our test molecules r²SCAN's 2p shifts of Al, Si, P and S were on average 6 to 7% larger than all-electron PySCF's, by up to 0.6 eV, and some metals' were off by as large a share or more. A small shift whose initial- and final-state parts nearly cancel can be off by a larger one. A member with unlike atoms of an element gives the sort that its note names. Unless the quantity names an element, that atom can be of another element from one member to the next, as the one that binds comes first. Outside metals each face has its own zero, its vacuum level, so a change of binding energy between faces includes that of their potentials, and spectra wouldn't show it as it stands. Members can differ in their site and coverage, and their own records have the known errors."], "members": [{"member": "hydroxylated monoclinic HfO₂(-111), with 2.3 terminal OH and 2.3 bridging OH per nm²", "note": "1s of O in CO, bonded to C; its own record has a doubt; its sort is unchecked against measurements. Its energy was slow to settle, probably as electrons drifted into a level that the hole pulls down, so every functional's value may include some or all of that transfer.", "r²SCAN": 540.46, "HSE06": 540.78, "PBEsol": 540.32}, {"member": "hydroxylated monoclinic HfO₂(001), with 7.6 bridging OH per nm²", "note": "1s of O in CO, bonded to C; its own record has a doubt; its sort is unchecked against measurements. Its energy was slow to settle, probably as electrons drifted into a level that the hole pulls down, so every functional's value may include some or all of that transfer.", "r²SCAN": 540.45, "HSE06": 540.77, "PBEsol": 540.3}, {"member": "amorphous HfO₂ with 6.7 OH per nm²", "note": "1s of O in CO, bonded to C; its own record has a doubt; its sort is unchecked against measurements. Its energy was slow to settle, probably as electrons drifted into a level that the hole pulls down, so every functional's value may include some or all of that transfer.", "r²SCAN": 539.96, "HSE06": 540.34, "PBEsol": 539.81}], "agreement": {"margin": 0.1, "all methods": {"on_each_member's_sign": {"agree": 3, "disagree": 0}, "on_each_pair's_order": {"agree": 2, "disagree": 0, "too_close_to_tell": 1}}, "HSE06 against r²SCAN": {"on_each_member's_sign": {"agree": 3, "disagree": 0}, "on_each_pair's_order": {"agree": 2, "disagree": 0, "too_close_to_tell": 1}, "mean_difference": 0.34, "mean_absolute_difference_as_percent_of_the_mean_size": 0.1, "mean_absolute_difference_in_changes_between_members_as_percent_of_their_mean_size": 12.0}, "PBEsol against r²SCAN": {"on_each_member's_sign": {"agree": 3, "disagree": 0}, "on_each_pair's_order": {"agree": 2, "disagree": 0, "too_close_to_tell": 1}, "mean_difference": -0.147, "mean_absolute_difference_as_percent_of_the_mean_size": 0.0, "mean_absolute_difference_in_changes_between_members_as_percent_of_their_mean_size": 2.0}}}, {"quantity": "shift from free CO's O bonded to C, in eV", "methods_and_checks": ["Plane-wave PAW DFT in VASP 6.6.1, as the difference of total energies with and without a core hole, corrected on a surface for the hole's periodic images. Each functional takes the same structure, which r²SCAN+rVV10 in our DFT code relaxed, mostly from a learned potential's proposal. Each element's binding energies are tied to one measured line, so the functionals' agreement on their size shows little, and it's their changes between members that test them. The runs have a frozen core, and on our test molecules r²SCAN's 2p shifts of Al, Si, P and S were on average 6 to 7% larger than all-electron PySCF's, by up to 0.6 eV, and some metals' were off by as large a share or more. A small shift whose initial- and final-state parts nearly cancel can be off by a larger one. A member with unlike atoms of an element gives the sort that its note names. Unless the quantity names an element, that atom can be of another element from one member to the next, as the one that binds comes first. Outside metals each face has its own zero, its vacuum level, so a change of binding energy between faces includes that of their potentials, and spectra wouldn't show it as it stands. Members can differ in their site and coverage, and their own records have the known errors."], "members": [{"member": "hydroxylated monoclinic HfO₂(-111), with 2.3 terminal OH and 2.3 bridging OH per nm²", "note": "1s of O in CO, bonded to C; counted from free CO's O bonded to C; its own record has a doubt; its sort is unchecked against measurements. Its energy was slow to settle, probably as electrons drifted into a level that the hole pulls down, so every functional's value may include some or all of that transfer.", "r²SCAN": -2.19, "HSE06": -1.82, "PBEsol": -2.42}, {"member": "hydroxylated monoclinic HfO₂(001), with 7.6 bridging OH per nm²", "note": "1s of O in CO, bonded to C; counted from free CO's O bonded to C; its own record has a doubt; its sort is unchecked against measurements. Its energy was slow to settle, probably as electrons drifted into a level that the hole pulls down, so every functional's value may include some or all of that transfer.", "r²SCAN": -2.2, "HSE06": -1.84, "PBEsol": -2.44}, {"member": "amorphous HfO₂ with 6.7 OH per nm²", "note": "1s of O in CO, bonded to C; counted from free CO's O bonded to C; its own record has a doubt; its sort is unchecked against measurements. Its energy was slow to settle, probably as electrons drifted into a level that the hole pulls down, so every functional's value may include some or all of that transfer.", "r²SCAN": -2.69, "HSE06": -2.27, "PBEsol": -2.93}], "agreement": {"margin": 0.1, "all methods": {"on_each_member's_sign": {"agree": 3, "disagree": 0}, "on_each_pair's_order": {"agree": 2, "disagree": 0, "too_close_to_tell": 1}}, "HSE06 against r²SCAN": {"on_each_member's_sign": {"agree": 3, "disagree": 0}, "on_each_pair's_order": {"agree": 2, "disagree": 0, "too_close_to_tell": 1}, "mean_difference": 0.383, "mean_absolute_difference_as_percent_of_the_mean_size": 16.2, "mean_absolute_difference_in_changes_between_members_as_percent_of_their_mean_size": 12.0}, "PBEsol against r²SCAN": {"on_each_member's_sign": {"agree": 3, "disagree": 0}, "on_each_pair's_order": {"agree": 2, "disagree": 0, "too_close_to_tell": 1}, "mean_difference": -0.237, "mean_absolute_difference_as_percent_of_the_mean_size": 10.0, "mean_absolute_difference_in_changes_between_members_as_percent_of_their_mean_size": 2.0}}}, {"quantity": "shift from the substrate's own line, of a surface atom that the species has changed, in eV", "methods_and_checks": ["Plane-wave PAW DFT in VASP 6.6.1, as the difference of total energies with and without a core hole, corrected on a surface for the hole's periodic images. Each functional takes the same structure, which r²SCAN+rVV10 in our DFT code relaxed, mostly from a learned potential's proposal. Each element's binding energies are tied to one measured line, so the functionals' agreement on their size shows little, and it's their changes between members that test them. The runs have a frozen core, and on our test molecules r²SCAN's 2p shifts of Al, Si, P and S were on average 6 to 7% larger than all-electron PySCF's, by up to 0.6 eV, and some metals' were off by as large a share or more. A small shift whose initial- and final-state parts nearly cancel can be off by a larger one. A member with unlike atoms of an element gives the sort that its note names. Unless the quantity names an element, that atom can be of another element from one member to the next, as the one that binds comes first. Outside metals each face has its own zero, its vacuum level, so a change of binding energy between faces includes that of their potentials, and spectra wouldn't show it as it stands. Members can differ in their site and coverage, and their own records have the known errors."], "members": [{"member": "hydroxylated monoclinic HfO₂(-111), with 2.3 terminal OH and 2.3 bridging OH per nm²", "note": "4f7/2 of surface Hf bonded to 6 O, and to C of the species; its sort is unchecked against measurements", "r²SCAN": -0.15, "HSE06": -0.15, "PBEsol": -0.15}, {"member": "hydroxylated monoclinic HfO₂(001), with 7.6 bridging OH per nm²", "note": "4f7/2 of surface Hf bonded to 6 O, and to C of the species; its sort is unchecked against measurements", "r²SCAN": 0.04, "HSE06": 0.05, "PBEsol": 0.04}, {"member": "amorphous HfO₂ with 6.7 OH per nm²", "note": "4f7/2 of surface Hf bonded to 6 O, and to C of the species; its sort is unchecked against measurements", "r²SCAN": 0.29, "HSE06": 0.31, "PBEsol": 0.26}], "agreement": {"margin": 0.1, "all methods": {"on_each_member's_sign": {"agree": 2, "disagree": 0, "too_close_to_tell": 1}, "on_each_pair's_order": {"agree": 3, "disagree": 0}}, "HSE06 against r²SCAN": {"on_each_member's_sign": {"agree": 2, "disagree": 0, "too_close_to_tell": 1}, "on_each_pair's_order": {"agree": 3, "disagree": 0}, "mean_difference": 0.01, "mean_absolute_difference_as_percent_of_the_mean_size": 6.3, "mean_absolute_difference_in_changes_between_members_as_percent_of_their_mean_size": 4.5}, "PBEsol against r²SCAN": {"on_each_member's_sign": {"agree": 2, "disagree": 0, "too_close_to_tell": 1}, "on_each_pair's_order": {"agree": 3, "disagree": 0}, "mean_difference": -0.01, "mean_absolute_difference_as_percent_of_the_mean_size": 6.2, "mean_absolute_difference_in_changes_between_members_as_percent_of_their_mean_size": 6.8}}}]}